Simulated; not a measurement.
{"formula": "PrH2", "space_group": "Fm-3m", "property": "optical response and colour of a metal", "method": {"name": "r²SCAN", "program": "our DFT code", "known_error": "In our tests on 21 metals, its reflectance near 633 nm missed the measured one by 4 percentage points in the median, but by 19 to 28 in copper, TiN and AuAl₂, and in an earlier test by 38 in VN."}, "notes": ["The spectrum is that of independent particles, without local fields or spin–orbit coupling. The free electrons' damping isn't calculated, but taken as 0.1 eV. The transitions between bands are smeared by 0.1 eV, and their lifetimes, which would smooth peaks and dips, are left out.", "A reflectance is a flat surface's at normal incidence, and the colour is that of its mirror reflection in daylight. They and ε are means over polarisations. The film is free-standing and has that mean ε, and the sunlight is AM1.5G. The sphere is far smaller than the wavelength, and a value for a range is a mean over photon energy.", "The 4f electrons of Pr are held in the core, so every transition from or to them is missing.", "The lowest plasmon is taken as the first energy at which ε₁ rises through zero with an ε₂ under 2, or under 5 if that zero is sharp. The strongest peak of energy loss can lie far higher.", "The remaining notes are on the crystal's structure and ground state.", "Pr is calculated as trivalent, with its 4f electrons held in the core, so their moment and levels are left out. Its PAW file is pslibrary's, regenerated with an added f projector that was set by agreement with VASP."], "structure": {"cell": {"a": 5.559}, "sites": [["Pr", "4a", 0, 0, 0], ["H", "8c", 0.25, 0.25, 0.25]], "relaxed_in": "r²SCAN", "starting_structure": "a measured one, of the deuterated compound, from the Crystallography Open Database"}, "values": {"unscreened_plasma_energy_of_free_electrons_eV": 4.25, "lowest_plasmon_eV": 1.48, "interband_onset_eV": 1.8, "width_of_clear_window_above_plasmon_eV": 0.33, "reflectance_percent": {"450 nm": 29, "550 nm": 27, "633 nm": 21, "650 nm": 20}, "permittivity_at_633_nm": {"ε1": 6.1, "ε2": 3.1}, "interband_ε2": {"0.5 eV": 0.0, "0.75 eV": 0.0, "1 eV": 0.0, "1.25 eV": 0.0, "1.5 eV": 0.0, "2 eV": 3.3, "3 eV": 9.0, "5 eV": 4.9}, "colour_CIELAB": {"L*": 58, "a*": -4, "b*": -7, "C*": 7}, "sunlight_absorbed_by_an_opaque_piece_percent": 56, "daylight_through_a_10_nm_film_percent": 58, "absorption_of_a_small_sphere_in_water_um2_per_um3": {"400 to 700 nm": 14, "700 to 1350 nm": 23}, "mean_interband_ε2_from_800_to_2500_nm": 0.0}, "ground_state": {"method": "r²SCAN", "program": "our DFT code", "energy_above_hull_meV_per_atom": 0, "magnetic_order_without_4f_moments": "none"}, "notes_on_the_results": {"notes": ["With the transitions between bands, the lowest plasmon lies at 1.48 eV, where the mean ε₁ rises through zero and ε₂, with the free electrons' part, is 0.56.", "Up to 8 eV, the mean ε₂ of the transitions between bands has local peaks of 9.0 at 3.0 eV and 6.4 at 4.8 eV. It first reaches 1 at 1.80 eV. It stays under 1 from the plasmon up to 1.80 eV, which is a clear window of 0.33 eV.", "Between 0.5 and 5 eV, a small sphere of it in water absorbs with its most prominent peak at 1.27 eV, where its cross-section for each volume is 154 μm² per μm³ and ε is −3.5 + 0.88i. The sphere's plasmon needs ε₁ near −3.5 and a small ε₂."]}, "run_times": {"this_property": ["Our DFT code, r²SCAN single point with independent-particle optics (3 atoms, 11×11×11 k-mesh, 20 empty bands): 12 s on 4 vCPUs (AMD EPYC)."]}}